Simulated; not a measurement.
{"formula": "Sr2InTaO6", "space_group": "C2/m", "property": "point defect", "of": {"defect": "In vacancy"}, "method": {"name": "HSE06 supercell at one k-point, with the atoms held where r²SCAN left them after a search in PBEsol, and corrected for its size", "program": "VASP 6.6.1, with our DFT code for the band gap and the permittivities, and pydefect 0.10.1 for the correction", "known_error": "This sort of defect wasn't checked systematically, but donors' levels deeper than 0.1 eV were 0.3 eV from measured ones on average, and anion vacancies' 0.5 eV."}, "notes": ["Charges from +3 to −3 were calculated, in a supercell of 60 atoms whose images lie 9.9 Å apart. There, at one mean-value k-point, away from Γ, VASP relaxed 56 defect structures with PBEsol, and then, with r²SCAN, the best at each charge that the defect held. A relaxation stops, often at its first step in the second functional, once it is predicted to gain under 4 meV more in the first or 8 meV in the second, and that gain is counted. One that runs out of steps may have up to 50 meV left. The size correction (after Kumagai and Oba) uses a static permittivity of 18 to 32 by axis.", "Only the nearest neighbours are listed, so longer bonds may be left out.", "In such a compound of Ta, HSE06's gap may be too wide as well as too narrow, and the levels' depths err with it.", "The remaining notes are on the crystal's structure and ground state.", "In a wide-gap oxide of Ti, V, Nb, Ta, Mo or W, the gap in r²SCAN is typically 0 to 15% below the measured edge of absorption, by our tests."], "caution": "Some of these results are doubtful; see the notes after them.", "values": {"host_band_gap_eV": 5.72, "stable_charges": [3, 1, -3], "further_charges_may_be_stable": true, "transition_levels": [{"charges": "+3/+1", "above_valence_band_eV": 1.22, "below_conduction_band_eV": 4.5}, {"charges": "+1/-3", "above_valence_band_eV": 1.56, "below_conduction_band_eV": 4.16}]}, "structure": {"cell": {"a": 9.923, "b": 5.746, "c": 5.785, "beta": 125.39}, "sites": [["Sr", "4i", 0.2495, 0, 0.7412], ["In", "2a", 0, 0, 0], ["Ta", "2d", 0, 0.5, 0.5], ["O", "4i", 0.261, 0, 0.1848], ["O", "8j", 0.0415, 0.2585, 0.3029]], "relaxed_in": "r²SCAN", "starting_structure": "a calculated one from the Materials Project"}, "ground_state": {"method": "r²SCAN", "program": "our DFT code", "energy_above_hull_meV_per_atom": 0, "magnetic_order": "none"}, "notes_on_the_results": {"notes": ["VASP then ran HSE06 on eight of the defect's structures and on the perfect cell, with the atoms held. Those are the states that were stable in r²SCAN or might become so, and the hybrid hasn't tested any other charge. The valence-band top is the perfect cell's highest level, moved by r²SCAN's step from its k-point to the true top, and the gap of 5.7 eV is HSE06's by our DFT code. These values leave out spin–orbit coupling, which narrows the ground state's gap by 0.02 eV.", "As the Fermi level rises through the gap, the defect's charge goes from +3 to +1, then −3. (+3/+1) lies 1.22 eV above the valence-band top and 4.50 eV below the conduction-band bottom. It takes more than one electron at once (negative U), and there the charge +2 lies 0.31 eV higher. (+1/−3) lies 1.56 eV above the valence-band top and 4.16 eV below the conduction-band bottom. It takes more than one electron at once (negative U), and there the charge 0 lies 0.19 eV higher, −1 lies 0.59 eV higher and −2 lies 0.44 eV higher.", "Counting from the valence-band top, the study from r²SCAN's energies, in the same gap, has (+3/+2) at 1.19 eV; (+2/+1) at 1.22 eV; (+1/−3) at 1.52 eV.", "At a charge of −3, its 6 nearest O (at first 2.15 Å away) move about 0.15 Å outwards. At a charge of +1, one O atom nearby moves 1.8 Å, and then has 2 O at 1.46 Å. At a charge of +3, one O atom nearby moves 2.0 Å, into the empty site, and then has 2 O at 1.43 to 1.47 Å, while one other O atom moves 1.4 Å, and 4 atoms have between them formed 3 O–O bonds of 1.43 to 1.47 Å.", "At a charge of +2, HSE06 leaves a force of 2.5 eV/Å, net of any in the perfect cell, on an atom of a localised state that misses being stable by 0.31 eV, so that state might gain up to some tenths of an eV by relaxing.", "At a charge of +1 at least one starting structure didn't settle, or rearranged the whole cell, and is left out. At a charge of −1 or above, the vacancy's holes can bond the anions around it in many ways. So further starting structures brought those anions together, or moved one towards the empty site. The most promising new structures, if any, were also relaxed in r²SCAN, and count where it finds them clearly lower. A still lower one isn't ruled out.", "The study in r²SCAN has these doubts, which the hybrid hasn't tested. With the Fermi level at the valence-band top, Ta on In's site and a distant vacancy of Ta together cost 2.0 eV less, so there this vacancy may turn into such a pair.", "Another form of this crystal is 4 meV per atom lower, so this one may be unstable to a distortion that this supercell can't hold."]}, "run_times": {"this_property": ["Our DFT code, r²SCAN single point (10 atoms, 4×4×4 k-mesh): 10 s on 4 vCPUs (AMD EPYC).", "Our DFT code, HSE06 single point with band energies (10 atoms, 48 k-points, bands at 4 k-points): 37 s on 16 vCPUs (AMD EPYC).", "Our DFT code, r²SCAN single point with band energies (10 atoms, 5×5×5 k-mesh, bands at 4 k-points): 11 s on 4 vCPUs (AMD EPYC).", "Our DFT code, r²SCAN DFPT Γ-point phonons, permittivity and Born charges with their ground state (10 atoms, 4×4×4 k-mesh, further k-points of its own for the field's response): 16 s on 16 vCPUs (AMD EPYC).", "pydefect, finite-size charge corrections, 77 runs: 2 to 4 s each on 4 vCPUs, summing to 2.9 min.", "Its runs, timed or not, include those on the perfect crystal, and the semilocal search for the defect's structures."]}}